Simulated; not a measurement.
{"formula": "RbTbSe2", "space_group": "R-3m", "property": "relaxed structure and ground state", "method": {"name": "BEEF-vdW", "program": "VASP 6.6.1", "in_general": "The crystal is relaxed with density functional theory in VASP, a plane-wave PAW code, using BEEF-vdW, a nonlocal van der Waals functional that was trained on molecules, solids and surfaces, with spin. DFT starts from a learned potential's guess (PET-MAD or PET-OMat) where that lies near the starting structure, and from the starting structure too where the guess goes far. A few collinear magnetic orders are tried wherever a moment survives, and the relaxation keeps the starting symmetry unless such an order lowers it. All this is at 0 K, for perfectly ordered crystals, without zero-point energy, spin–orbit coupling or a Hubbard U. VASP gives the energies, forces and stresses, and our own optimiser moves the atoms and the cell, with the stress corrected for the finite cutoff.", "caveats": ["Holding 4f in the core can leave false steps in formation energy against La and Lu, which keep it in the valence. We haven't measured them in BEEF-vdW. A frozen 4f shell overstates the lanthanides' contraction. In our r²SCAN tests against measured cells, insulators' volumes were typically 2% too large with Pr or Nd and 1 to 2% too small with Dy to Tm, against 0.5% too large with Y, La or Lu.", "Our PAW files hold the 4f electrons of Tb in the core, as those of a trivalent ion, so its 4f moments and levels are left out unless a method treats that shell by name."]}, "notes": ["Tb is calculated as trivalent, with its 4f electrons held in the core, so their moment and levels are left out.", "Holding 4f in the core can leave false steps in formation energy against La and Lu, which keep it in the valence. We haven't measured them in BEEF-vdW. A frozen 4f shell overstates the lanthanides' contraction. In our r²SCAN tests against measured cells, insulators' volumes were typically 2% too large with Pr or Nd and 1 to 2% too small with Dy to Tm, against 0.5% too large with Y, La or Lu."], "structure": {"cell": {"a": 4.28, "c": 24.164}, "sites": [["Rb", "3a", 0, 0, 0], ["Tb", "3b", 0, 0, 0.5], ["Se", "6c", 0, 0, 0.2318]], "relaxed_in": "BEEF-vdW", "starting_structure": "a measured one from the Crystallography Open Database", "before_relaxation": {"space_group": "R-3m", "cell": {"a": 4.22, "c": 23.631}, "sites": [["Rb", "3a", 0, 0, 0], ["Tb", "3b", 0, 0, 0.5], ["Se", "6c", 0, 0, 0.2327]]}}, "values": {"volume_Å3_per_atom": 31.95, "density_g_per_cm3": 5.23, "formation_energy_eV_per_atom": -1.766, "band_gap_eV": 2.06, "least_direct_gap_eV": 2.75, "magnetic_order_without_4f_moments": "none"}, "measured": ["Measured at 153 K: a = 4.220 Å and c = 23.631 Å (Deng et al., Inorganic Chemistry, 2002; COD 4318775). The relaxed volume is 5.2% larger. In the measured cell, the relaxed fractional coordinates put every atom within 0.03 Å of its measured place."], "notes_on_the_results": {"notes": ["Relaxed RbTbSe₂: space group R-3m, 4 atoms in the primitive cell, 31.95 Å³ per atom, 5.23 g/cm³", "Neighbours: Rb has 6 Se at 3.48 Å [RbSe₆ octahedron, angles 76 to 104°]. Tb has 6 Se at 2.93 Å [TbSe₆ octahedron, angles 86 to 94°]. Se has 3 Tb at 2.93 Å and 3 Rb at 3.48 Å.", "Formation energy: −1.766 eV per atom, from bcc Rb (space group Im-3m), hcp Tb (space group P6_3/mmc) and trigonal Se (space group P3_121).", "Magnetism: no moments survive from a start with parallel spins. Tb's 4f moment is left out, since its 4f electrons are held in the core.", "Band gap (BEEF-vdW): 2.06 eV, indirect, from Γ to the zone-boundary point k = (0, 0.5, 1). The least direct gap is 2.75 eV, at the zone-boundary point k = (0, 0.5, 1). Here k is in the reciprocal axes of the conventional cell."]}, "run_times": {"this_calculation": ["VASP, BEEF-vdW single point, 2 runs (4 atoms): 25 s (196 k-points) and 28 s (49 k-points, spin-polarised, light settings) on 16 vCPUs (AMD EPYC).", "The learned potential PET-OMat, finite-difference Hessian to precondition DFT's relaxation (4 atoms): 10 s on 4 vCPUs (Intel Xeon).", "VASP, BEEF-vdW relaxation (4 atoms, 49 k-points, 3 steps): 52 s on 16 vCPUs (Intel Xeon).", "VASP, BEEF-vdW single point with band energies (4 atoms, 81 k-points, bands at 59 k-points): 28 s on 16 vCPUs (Intel Xeon).", "Together these used 36 vCPU-minutes."]}}